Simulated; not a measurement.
{"formula": "MgHfNiRh", "space_group": "F-43m", "property": "relaxed structure and formation energy", "method": {"name": "r²SCAN", "program": "dft", "known_error": "On alloys and other crystals with few anions or none in our tests, it missed measured formation enthalpies by 0.05 eV per atom and volumes by 1.5% on average. Its competing phases and elements may have used any of our builds. Put on one zero, their energies agreed within 0.13 meV per atom in nine of ten, but about one magnetic run in fifty ended in another state."}, "notes": ["A learned potential took the relaxation's first steps, and DFT finished it. No distortion of lower symmetry was looked for, except any that an order of spins or orbitals brings, so the crystal may be unstable against one.", "The values with spin–orbit coupling rest on a further run, with no atom moved. All the others leave it out.", "The hull is built from a list of measured and predicted phases of these elements, in the same method. Most of those were relaxed by a learned potential and then loosely by DFT, which in a few left the potential's cell as it was.", "In our tests the cohesive energies of 22 transition metals missed by 0.4 eV per atom on average, and a compound carries its elements' errors in proportion.", "The states at the Fermi level are averaged over about 0.1 eV.", "Our list of phases has no other structure of this formula, so none was compared."], "caution": "Some of these results are doubtful; see the notes after them.", "structure": {"cell": {"a": 6.265}, "sites": [["Mg", "4a", 0, 0, 0], ["Hf", "4b", 0.5, 0.5, 0.5], ["Ni", "4c", 0.25, 0.25, 0.25], ["Rh", "4d", 0.75, 0.75, 0.75]], "relaxed_in": "r²SCAN", "before_relaxation": {"source": "a calculated one from the Alexandria database", "space_group": "F-43m", "cell": {"a": 6.317}, "sites": [["Mg", "4a", 0, 0, 0], ["Hf", "4b", 0.5, 0.5, 0.5], ["Ni", "4c", 0.25, 0.25, 0.25], ["Rh", "4d", 0.75, 0.75, 0.75]]}}, "values": {"formation_energy_eV_per_atom": -0.574, "energy_above_hull_meV_per_atom": 68, "cohesive_energy_eV_per_atom": 5.12, "band_gap_eV": 0.0, "states_at_fermi_level_per_eV_per_atom": 0.61, "unenhanced_sommerfeld_coefficient_mJ_per_K2_per_mol_of_atoms": 1.43, "density_g_per_cm3": 9.84, "volume_Å3_per_atom": 15.37, "magnetic_order": "none", "list_of_orders": [{"order": "parallel spins (0.3 μB on Ni)", "energy_meV_per_magnetic_atom": -12.9}, {"order": "spins opposed in 2/3 of the Ni–Ni pairs at 4.43 Å (0.2 μB on Ni)", "energy_meV_per_magnetic_atom": -3.5}, {"order": "no moments", "energy_meV_per_magnetic_atom": 0}], "formation_energy_with_spin_orbit_eV_per_atom": -0.579, "band_gap_with_spin_orbit_eV": 0.0, "states_at_fermi_level_with_spin_orbit_per_eV_per_atom": 0.62, "dimensions_of_bonding": 3, "is_polar": false, "nearest_neighbours_Å": {"Hf–Rh": 2.71, "Mg–Ni": 2.71}, "neighbours": {"Mg": "4 Ni at 2.71 Å, 4 Rh at 2.71 Å and 6 Hf at 3.13 Å", "Hf": "4 Rh at 2.71 Å, 4 Ni at 2.71 Å and 6 Mg at 3.13 Å", "Ni": "4 Mg at 2.71 Å, 4 Hf at 2.71 Å and 6 Rh at 3.13 Å", "Rh": "4 Hf at 2.71 Å, 4 Mg at 2.71 Å and 6 Ni at 3.13 Å"}, "lowest_mixture_of_other_formulas": [{"formula": "MgHfRh2", "space_group": "Fm-3m", "share_of_atoms": 0.457, "formation_energy_eV_per_atom": -0.906, "structure_is_from": "the Materials Project"}, {"formula": "HfNi3", "space_group": "R-3m", "share_of_atoms": 0.228, "formation_energy_eV_per_atom": -0.498, "structure_is_from": "the Materials Project"}, {"formula": "HfNi", "space_group": "Cmcm", "share_of_atoms": 0.157, "formation_energy_eV_per_atom": -0.5, "structure_is_from": "the Materials Project"}, {"formula": "Mg44Rh7", "space_group": "F-43m", "share_of_atoms": 0.157, "formation_energy_eV_per_atom": -0.228, "structure_is_from": "the Materials Project"}], "energy_above_that_mixture_meV_per_atom": 68}, "notes_on_the_results": {"notes": ["The formation energy is relative to hcp Mg, hcp Hf, ferromagnetic fcc Ni and fcc Rh.", "This is the lowest state found from eight collinear starts. The list's distances and energies, per Ni, are from rougher runs with fewer k-points, on the structure relaxed from parallel spins. With the two compared states relaxed and with the full k-points, the lowest of them loses its moments."]}, "run_times": {"relaxation_and_ground_state": ["The learned potential PET-OMat, first guess at the structure, which DFT may not use (4 atoms): 7 s on 4 vCPUs (AMD EPYC).", "r²SCAN single point, 11 runs: from 6 s (4 atoms, 8×8×8 k-mesh, light settings) to 16 s (8 atoms, 256 k-points, spin-polarised, light settings) on 4 vCPUs, summing to 1.8 min.", "r²SCAN single point, 2 runs (8 atoms, 1,728 k-points, spin-polarised): 24 to 30 s each on 16 vCPUs (AMD EPYC).", "r²SCAN relaxation, 3 runs (4 atoms, 4 steps): from 9 s (9×9×9 k-mesh) to 17 s (15×15×15 k-mesh) on 4 vCPUs (AMD EPYC), summing to 42 s.", "r²SCAN relaxation, 4 runs (4 atoms, 3,456 k-points, spin-polarised, 4 steps): 14 to 17 s each on 16 vCPUs (AMD EPYC), summing to 60 s.", "r²SCAN single point (8 atoms, 256 k-points, spin-polarised, light settings): 40 s on 4 vCPUs (AMD EPYC).", "r²SCAN single point, 2 runs (4 atoms, 15×15×15 k-mesh, spin-polarised): 45 to 60 s each on 16 vCPUs (AMD EPYC).", "r²SCAN relaxation, 2 runs (4 atoms, 15×15×15 k-mesh, spin-polarised, 4 steps): 91 s to 1.7 min each on 16 vCPUs (AMD EPYC).", "r²SCAN single point with band energies (4 atoms, 9×9×9 k-mesh, bands at 132 k-points): 9 s on 4 vCPUs (AMD EPYC).", "r²SCAN single point with density of states (4 atoms, 13×13×13 k-mesh): 11 s on 4 vCPUs (AMD EPYC).", "r²SCAN+SOC single point with density of states (4 atoms, 13×13×13 k-mesh): 12 s on 16 vCPUs (AMD EPYC).", "Together these used 2.1 vCPU-hours."]}}